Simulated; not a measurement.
{"formula": "CaZnF4", "space_group": "Cmc2_1", "property": "spin–orbit splittings at the band edges", "method": {"name": "r²SCAN with spin–orbit coupling", "program": "dft", "known_error": "In our tests on 11 semiconductors with no atom heavier than tellurium, r²SCAN's split-off energies were typically 5% under the measured ones (in Carrier and Wei, arXiv:cond-mat/0403409), while its gaps are usually too narrow, and its spin splittings have had only one test against measurement (Sakano et al., arXiv:1205.3005)."}, "notes": ["The bands, and so the gap, were made self-consistent with spin–orbit coupling, with no atom moved.", "Coordinates of k are in the reciprocal axes of the conventional cell.", "The remaining notes are on the crystal's structure and ground state.", "The gap of a halide in r²SCAN is typically 25 to 35% too narrow, by our tests."], "structure": {"cell": {"a": 3.881, "b": 14.765, "c": 5.358}, "sites": [["Ca", "4a", 0, 0.1755, 0], ["Zn", "4a", 0, 0.4172, 0.0588], ["F", "4a", 0, 0.0991, 0.6038], ["F", "4a", 0, 0.2931, 0.2745], ["F", "4a", 0, 0.3305, 0.771], ["F", "4a", 0, 0.4602, 0.4254]], "relaxed_in": "r²SCAN", "starting_structure": "a calculated one from the Alexandria database"}, "values": {"r²SCAN_gap_without_the_coupling_eV": 5.11, "r²SCAN_gap_with_the_coupling_eV": 5.1, "valence_top_at": "near k = (0.49, 0.24, 0.2)", "conduction_bottom_at": "Γ", "valence_spin_splitting_meV": 3, "conduction_spin_splitting_meV": 0, "conduction_spin_splitting_coefficient_α_eV_Å": "under 0.05"}, "ground_state": {"method": "r²SCAN", "program": "dft", "energy_above_hull_meV_per_atom": 64, "magnetic_order": "none"}, "notes_on_the_results": {"notes": ["Without the coupling, neither edge is a threefold level that lies clear of the other bands, so no split-off energy is given.", "Spins at the valence edge: the band's two branches lie 2.7 meV apart. The edge is a valley away from the k-points at which time reversal makes them meet, so it has no linear coefficient.", "Spins at the conduction edge: the band's two branches lie within 1 meV of each other. Near Γ they have no splitting that is linear in k, or one with a coefficient under 0.05 eV Å.", "The remaining notes are on the crystal's structure and ground state.", "Another structure of this formula, a measured one (COD 1529060) in space group I4_1/a, lies 52 meV per atom below the crystal."]}, "run_times": {"this_property": ["r²SCAN+SOC single point with band energies (12 atoms, 72 k-points, with a search for the band edges over many further k-points): 33 s on 16 vCPUs (Intel Xeon)."]}}